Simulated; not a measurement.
{"formula": "CaRh3Si2", "space_group": "P6/mmm", "property": "relaxed structure and formation energy", "method": {"name": "r²SCAN", "program": "dft", "known_error": "On alloys and other crystals with few anions or none in our tests, it missed measured formation enthalpies by 0.05 eV per atom and volumes by 1.5% on average. Its competing phases and elements may have used any of our builds. Put on one zero, their energies agreed within 0.13 meV per atom in nine of ten, but about one magnetic run in fifty ended in another state."}, "notes": ["A learned potential took the relaxation's first steps, and DFT finished it. No distortion of lower symmetry was looked for, except any that an order of spins or orbitals brings, so the crystal may be unstable against one.", "The hull is built from a list of measured and predicted phases of these elements, in the same method. Most of those were relaxed by a learned potential and then loosely by DFT, which in a few left the potential's cell as it was.", "In our tests the cohesive energies of 22 transition metals missed by 0.4 eV per atom on average, and a compound carries its elements' errors in proportion.", "The states at the Fermi level are averaged over about 0.1 eV.", "The formation energy is relative to fcc Ca, fcc Rh and diamond Si."], "values": {"formation_energy_eV_per_atom": -0.957, "energy_above_hull_meV_per_atom": 36, "cohesive_energy_eV_per_atom": 5.58, "band_gap_eV": 0.0, "states_at_fermi_level_per_eV_per_atom": 0.32, "unenhanced_sommerfeld_coefficient_mJ_per_K2_per_mol_of_atoms": 0.76, "density_g_per_cm3": 6.97, "volume_Å3_per_atom": 16.09, "magnetic_order": "none", "dimensions_of_bonding": 3, "is_polar": false, "nearest_neighbours_Å": {"Rh–Si": 2.4, "Ca–Si": 3.23}, "neighbours": {"Ca": "6 Si at 3.23 Å, 12 Rh at 3.32 Å and 2 Ca at 3.56 Å", "Rh": "4 Si at 2.40 Å, 4 Rh at 2.80 Å and 4 Ca at 3.32 Å", "Si": "6 Rh at 2.40 Å, 3 Si at 3.23 Å and 3 Ca at 3.23 Å"}, "lowest_mixture_of_other_formulas": [{"formula": "Ca5Rh19Si12", "space_group": "P-62m", "share_of_atoms": 0.621, "formation_energy_eV_per_atom": -0.978, "structure_is_by_analogy": true}, {"formula": "Ca4Rh9Si5", "space_group": "R-3m", "share_of_atoms": 0.207, "formation_energy_eV_per_atom": -0.904, "structure_is_by_analogy": true}, {"formula": "CaRh2Si2", "space_group": "I4/mmm", "share_of_atoms": 0.172, "formation_energy_eV_per_atom": -1.046, "structure_is_from": "the Materials Project"}], "energy_above_that_mixture_meV_per_atom": 18}, "structure": {"cell": {"a": 5.599, "c": 3.555}, "sites": [["Ca", "1a", 0, 0, 0], ["Rh", "3g", 0.5, 0, 0.5], ["Si", "2c", "1/3", "2/3", 0]], "relaxed_in": "r²SCAN", "before_relaxation": {"source": "a calculated one from the Open Quantum Materials Database", "space_group": "P6/mmm", "cell": {"a": 5.639, "c": 3.593}, "sites": [["Ca", "1a", 0, 0, 0], ["Rh", "3g", 0.5, 0, 0.5], ["Si", "2c", "1/3", "2/3", 0]]}}, "notes_on_the_results": {"notes": ["The crystal lies 36 meV per atom above another structure of this formula, one from our own calculations in space group Imma. That structure has a formation energy of −0.993 eV per atom and 15.9 Å³ per atom, and is listed with 12 atoms in its primitive cell. On its own mesh of k-points, that structure's gap is zero in r²SCAN.", "The relaxed crystal is itself among the listed phases, one from OQMD.", "No lower state came from starting with parallel spins."]}, "run_times": {"relaxation_and_ground_state": ["The learned potential PET-MAD, first guess at the structure, which DFT may not use (6 atoms): 12 s on 4 vCPUs (AMD EPYC).", "r²SCAN single point, 5 runs (6 atoms): from 6 s (112 k-points, spin-polarised) to 10 s (490 k-points, spin-polarised, light settings) on 4 vCPUs (AMD EPYC), summing to 40 s.", "r²SCAN relaxation (6 atoms, 539 k-points, 7 steps): 12 s on 4 vCPUs (AMD EPYC).", "r²SCAN relaxation (6 atoms, 1,134 k-points, 4 steps): 7 s on 16 vCPUs (AMD EPYC).", "r²SCAN single point with band energies (6 atoms, 539 k-points, bands at 204 k-points): 9 s on 4 vCPUs (AMD EPYC).", "Together these used 6.7 vCPU-minutes."]}}